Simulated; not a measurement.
{"subject": "Diffusion of one Mg adatom on bare anatase TiO₂(101)", "series": ["Adatoms on bare anatase TiO₂(101), in which the adatom changes", "Mg adatoms on bare faces of compounds and semiconductors, in which the substrate changes"], "substrate": "The cell has Ti₄₈O₉₆ and one adatom, in 11.33 × 10.25 Å at 90°, and is 28.3 Å high. The slab was cut from the bulk crystal, with 4 corrugated layers, of which the lowest is held. Its back is bare. Its lattice constants are r²SCAN+rVV10's. The clean slab was relaxed in each semilocal method, also from one random shake, which found nothing lower by over 0.02 eV.", "method": {"r²SCAN+rVV10": "Plane-wave PAW in the DFT code, with a cutoff of 570 eV (the middle of a smooth one), 2 × 2 k-points shifted off Γ, Gaussian smearing of 0.01 eV extrapolated to zero, and a dipole correction. Spin is collinear, with a free moment. Each site and saddle is converged to 0.03 eV/Å on DFT's own forces, and each saddle's DFT curvature along its path is negative or nearly zero, unless a doubt says otherwise. Forces had an SCF tolerance of 1e-6 eV an atom, which is looser than the default. Each energy had the default, and the program's search for lower electronic states.", "rev-vdW-DF2": "Converged in the same way in the same cell, with a cutoff of 510 eV. Its points began at r²SCAN+rVV10's, and it had no search of its own for other sites or paths.", "PBEsol": "Converged in the same way in the same cell, with a cutoff of 510 eV. Its points began at r²SCAN+rVV10's, and it had no search of its own for other sites or paths.", "HSE06+D3(BJ)": "Single points on r²SCAN+rVV10's structures, at 510 eV, with the search for lower electronic states. D3 has its published weights, under which its coefficients can jump along a path, so the barriers are HSE06's without it. Only each route's highest saddle was repeated.", "search": "The learned potential PET-MAD-S v1.6.0 and then PET-OMAD-S v1.0.0, corrected to this case's 89 r²SCAN+rVV10 points, proposed the structures. From 14 unlike places it found 2 sites and traced 5 paths between sites. Exchange with the surface's atoms isn't covered. Every energy here is DFT's, but which sites a saddle joins, and the stability of each point in other directions, rest on that corrected potential. Further rounds let routes stop at minima beneath the surface that lie above the lowest site, but DFT converged no lower route.", "left_out": "The energies have no zero-point or thermal part, and no spin–orbit coupling. The cell is neutral, and the surface has no defects but those named."}, "known_errors": ["Against 87 measured barriers on flat faces, mostly of metals, r²SCAN+rVV10's median error is 26% (0.08 eV), more often too high than too low, which misses our mark of 20%. Between cases that share an adatom or a substrate and differ by over 0.1 eV, it has the right order in 169 of 186 pairs, with a mean error of 47% of the mean difference. The measurements have errors too, and those of different laboratories sometimes differ severalfold. Only 9 of them aren't on metals (Ge(001), Si(001), TiO2(110), graphene), and there the median error is 31% (0.09 eV), or 26% in PBEsol.", "Against 26 measured adsorption energies of metal atoms, nearly all on metals, r²SCAN+rVV10's median error is 26% (0.53 eV; always guessing the measured median gives 15%), and it binds too strongly in 21. That misses our mark of 10%.", "A harder search from other starts, begun on another potential, was made for 19 random cases of this sort (4 slower ones, on the less symmetric faces above all, had not ended, and may do worse). It changed 1 of 18 barriers by over 0.03 eV (+0.12 eV), and 3 more had a value in only one of the searches. Rearranged structures are only met by chance, and it met one over 0.1 eV below the usual search's lowest in 4 of those cases. In one its lowest site was 0.1 eV (3%) lower.", "Thicker or wider slabs of this sort weren't tried with an adatom."], "meanings": "An adsorption energy is from the clean slab and the free atom, and is negative where the atom binds. A barrier for hopping is the highest saddle on the lowest route that was found from the adatom's lowest site to a copy of it, less that site's energy. A structure counts as rearranged, and not as a site, if an atom of the slab has left its place, or if the adatom lies over 2 Å below where it would touch the slab from above (by covalent radii).", "doubts": ["Some of these results are doubtful; see the notes after them."], "energies_eV": {"barrier for hopping, in the easiest direction": {"r²SCAN+rVV10": 1.781, "rev-vdW-DF2": 1.617, "PBEsol": 1.864, "HSE06": 1.516}, "barrier for hopping, in any other direction": {"r²SCAN+rVV10": 2.585, "rev-vdW-DF2": 2.369, "PBEsol": 2.624, "HSE06": 2.269}, "adsorption energy": {"r²SCAN+rVV10": -3.194, "rev-vdW-DF2": -2.777, "PBEsol": -3.082, "HSE06+D3(BJ)": -2.587}, "adsorption energy in the rearranged structure": {"r²SCAN+rVV10": -3.487}}, "agreement_between_methods": ["The barrier for hopping spans 0.348 eV among these 4 methods, or 21% of their mean size.", "The adsorption energy spans 0.607 eV among these 4 methods, or 21% of their mean size.", "They agree on the sign of each energy that more than one of them gives."], "routes_in_r²SCAN+rVV10": {"barrier for hopping, in the easiest direction": "The route runs along [010]. On the corrected potential the route has 3 moves, of 2.5, 0.5 and 2.5 Å, and advances by (3.8, 0.0) Å.", "barrier for hopping, in any other direction": "The route runs across [010]. On the corrected potential the route has 2 moves, of 2.5 and 3.6 Å, and advances by (-1.9, 5.1) Å."}, "sites_and_saddles_in_r²SCAN+rVV10": {"lowest site": {"nearest_neighbours_A": "2 O at 1.90, 1 O at 2.01, 1 O at 2.09, 2 Ti at 2.83, 2 Ti at 2.96", "height_over_the_clean_slab's_outermost_atom_A": 0.27, "most_displaced_atom_of_the_slab": "O, by 0.37 Å", "adatom's_Bader_charge_e": 1.75, "adatom's_Hirshfeld_moment_muB": 0.0, "highest_filled_and_lowest_empty_level_at_the_sampled_k_points_from_the_vacuum_eV": {"r²SCAN+rVV10": [-3.94, -3.77], "HSE06+D3(BJ)": [-3.78, -3.38]}, "atoms_around_the_adatom_A": "Mg 0.00 0.00 0.00; O -1.89 -0.04 -0.20; O 1.89 -0.04 -0.20; O 0.00 1.47 -1.36; O 0.00 -1.91 -0.86; Ti -2.00 -1.59 -1.21; Ti 2.00 -1.59 -1.21; Ti 1.96 1.28 -1.82; Ti -1.96 1.28 -1.82; O -1.97 -0.58 -2.67; O 1.97 -0.58 -2.67; O 1.89 3.06 -0.99; O -1.89 3.06 -0.99; Ti 0.00 3.59 -1.14"}, "saddle of the hop in the easiest direction": {"energy_over_the_lowest_site_eV": 1.781, "nearest_neighbours_A": "1 O at 1.94, 1 O at 2.11, 1 O at 2.87, 1 Ti at 2.87, 1 Ti at 3.20", "height_over_the_clean_slab's_outermost_atom_A": 1.18, "most_displaced_atom_of_the_slab": "O, by 0.33 Å", "adatom's_Bader_charge_e": 1.07, "adatom's_Hirshfeld_moment_muB": 0.71, "highest_filled_and_lowest_empty_level_at_the_sampled_k_points_from_the_vacuum_eV": {"HSE06+D3(BJ)": [-4.12, -3.91]}, "adatom's_rough_share_of_the_motion_along_the_path": 0.92, "atoms_around_the_adatom_A": "Mg 0.00 0.00 0.00; O 0.47 -1.50 -1.14; O 0.49 1.34 -1.55; O -1.37 0.05 -2.52; Ti 0.51 -0.34 -2.81; Ti -1.43 2.02 -2.02; O 2.35 0.05 -2.61; Ti 2.37 2.01 -2.01; Ti 0.49 -3.12 -2.05; O -3.25 -1.51 -1.17; O -1.40 3.62 -1.16; O -3.28 1.52 -1.86"}, "saddle of the hop in another direction": {"energy_over_the_lowest_site_eV": 2.585, "nearest_neighbours_A": "1 O at 1.94, 1 O at 3.20, 2 Ti at 3.20", "height_over_the_clean_slab's_outermost_atom_A": 1.51, "most_displaced_atom_of_the_slab": "O, by 0.26 Å", "adatom's_Bader_charge_e": 0.98, "adatom's_Hirshfeld_moment_muB": 0.83, "cell's_moment_muB": 2.0, "highest_filled_and_lowest_empty_level_at_the_sampled_k_points_from_the_vacuum_eV": {"HSE06+D3(BJ)": [-3.69, -3.48]}, "adatom's_rough_share_of_the_motion_along_the_path": 0.94, "atoms_around_the_adatom_A": "Mg 0.00 0.00 0.00; O 0.00 0.12 -1.93; O 0.00 -2.84 -1.48; Ti 1.95 0.68 -2.45; Ti -1.95 0.68 -2.45; O 1.86 2.23 -1.51; O -1.86 2.23 -1.51; Ti 0.00 -1.71 -2.98; O 1.87 -1.27 -2.90; O -1.87 -1.27 -2.90"}, "rearranged structure": {"energy_over_the_lowest_site_eV": -0.293, "place": "beneath the surface", "nearest_neighbours_A": "4 O at 1.94, 1 O at 2.11, 1 Ti at 2.80, 2 Ti at 2.84, 2 Ti at 2.95, 1 O at 3.01, 1 Ti at 3.01, 2 O at 3.24, 2 Ti at 3.28", "height_over_the_clean_slab's_outermost_atom_A": -3.13, "most_displaced_atom_of_the_slab": "O, by 0.29 Å", "adatom's_Bader_charge_e": 1.74, "adatom's_Hirshfeld_moment_muB": 0.0, "highest_filled_and_lowest_empty_level_at_the_sampled_k_points_from_the_vacuum_eV": {"r²SCAN+rVV10": [-4.67, -4.52]}, "atoms_around_the_adatom_A": "Mg 0.00 0.00 0.00; O 0.00 0.79 -1.77; O -1.82 -0.62 -0.27; O 1.82 -0.62 -0.27; O 0.00 -0.74 1.80; O 0.00 1.95 0.82; Ti 0.00 1.29 2.49; Ti -1.98 0.48 -1.99; Ti 1.98 0.48 -1.99; Ti -1.95 -1.15 1.89; Ti 1.95 -1.15 1.89; O 0.00 -2.76 -1.19; Ti 0.00 2.76 -1.21; O -1.89 2.32 -1.25; O 1.89 2.32 -1.25; Ti 1.92 -2.40 -1.16; Ti -1.92 -2.39 -1.16; O -1.88 0.71 2.64; O 1.88 0.71 2.64; O -1.92 -2.89 0.83; O 1.92 -2.89 0.83; O -1.91 -1.34 -2.70; O 1.92 -1.34 -2.70"}}, "clean_surface": {"band_edges_on_a_Γ_centred_2x2_mesh_from_the_vacuum_eV": {"r²SCAN+rVV10": [-7.74, -4.99], "HSE06+D3(BJ)": [-8.47, -4.58]}, "the_same_at_the_k_points_of_the_adatom's_runs,_which_can_miss_the_edges": {"r²SCAN+rVV10": [-7.77, -4.86], "HSE06+D3(BJ)": [-8.5, -4.44]}}, "free_atom": {"moment_muB": {"r²SCAN+rVV10": 0.0, "rev-vdW-DF2": 0.0, "PBEsol": 0.0, "HSE06+D3(BJ)": 0.0}}, "notes_on_the_results": {"doubts": ["The search in r²SCAN+rVV10 ended with a site or path that DFT hadn't converged and that might change a barrier.", "The search met a structure in which the atom has gone beneath the surface, or displaced or reacted with its atoms, and which is 0.29 eV lower in r²SCAN+rVV10. So any barriers are those of a metastable adatom, and the barrier to that structure, which wasn't calculated, may be lower.", "In r²SCAN+rVV10 a path between sites that is lower than the hop leads down into a rearranged structure, on the corrected potential. It wasn't counted as a hop, so the atom may well sink or react before it hops, and no rates are given.", "At the lowest site the atom lies within the top layers, with six or more of their atoms around it, so it is no ordinary adatom.", "For the rearranged structure, the program warned in r²SCAN+rVV10 that it couldn't confirm the electronic state as the lowest.", "For the lowest site, saddle of the hop in the easiest direction and saddle of the hop in another direction, the program warned in HSE06+D3(BJ) that the gap may close between the k-points.", "For the lowest site, the program warned in HSE06+D3(BJ) that it couldn't confirm the electronic state as the lowest.", "In HSE06+D3(BJ) the spin differs between a site and its saddle. The barrier assumes that it changes freely, and a crossing of the two states elsewhere on the path could lie higher.", "In r²SCAN+rVV10 and HSE06+D3(BJ) the spin differs between a site and its saddle. The barrier assumes that it changes freely, and a crossing of the two states elsewhere on the path could lie higher."]}, "run_times": ["r²SCAN+rVV10 relaxation of a clean slab (144 atoms): 575 s on 16 vCPUs (Intel Xeon).", "search for sites and paths on the learned potential PET-MAD-S v1.6.0 (145 atoms): 1,154 s on 16 vCPUs (AMD EPYC).", "r²SCAN+rVV10 single points that steer the search in the DFT code, 10 runs (145 atoms): 282 to 1,452 s each on 16 vCPUs (AMD EPYC, AMD EPYC 9755, Intel Xeon, Intel Xeon Platinum 8488C).", "search for sites and paths on the learned potential PET-OMAD-S v1.0.0, corrected to the DFT points so far, 11 runs (145 atoms): 726 to 6,873 s each on 16 vCPUs (AMD EPYC, Intel Xeon).", "r²SCAN+rVV10 points that settle a minimum, and its search for lower states, in the DFT code, 3 runs (145 atoms): 995 to 2,711 s each on 16 vCPUs (AMD EPYC, Intel Xeon).", "r²SCAN+rVV10 points that settle a saddle, and its search for lower states, in the DFT code, 7 runs (145 atoms): 493 to 2,565 s each on 16 vCPUs (AMD EPYC, Intel Xeon).", "r²SCAN+rVV10 single points that steer the search in the DFT code, 2 runs (145 atoms): 12 to 23 s each on one H100.", "r²SCAN+rVV10 points that settle a minimum, and its search for lower states, in the DFT code, 3 runs (145 atoms): 82 to 101 s each on one H100.", "r²SCAN+rVV10 single point of a clean slab, with the search for lower states, in the DFT code (144 atoms): 631 s on 16 vCPUs (Intel Xeon).", "r²SCAN+rVV10 states of a free atom in the DFT code (1 atoms): 65 s on 8 vCPUs (AMD EPYC).", "r²SCAN+rVV10 single point of a clean slab, for its band edges, in the DFT code (144 atoms): 10 s on one H200.", "r²SCAN+rVV10 single points for the adatom's vibrations in the DFT code, 4 runs (145 atoms): 35 to 44 s each on one H100.", "rev-vdW-DF2 relaxation of a clean slab, 2 runs (144 atoms): 95 to 493 s each on 16 vCPUs (AMD EPYC 9755, Intel Xeon).", "rev-vdW-DF2 single point of a clean slab, with the search for lower states, in the DFT code (144 atoms): 409 s on 16 vCPUs (Intel Xeon).", "rev-vdW-DF2 states of a free atom in the DFT code (1 atoms): 17 s on 8 vCPUs (AMD EPYC).", "rev-vdW-DF2 points that settle a minimum, and its search for lower states, in the DFT code (145 atoms): 40 s on one H100.", "rev-vdW-DF2 points that settle a saddle, and its search for lower states, in the DFT code, 3 runs (145 atoms): 51 to 68 s each on one H100.", "PBEsol relaxation of a clean slab, 2 runs (144 atoms): 51 to 389 s each on 16 vCPUs (AMD EPYC 9755).", "PBEsol single point of a clean slab, with the search for lower states, in the DFT code (144 atoms): 182 s on 16 vCPUs (Intel Xeon 6975P-C).", "PBEsol states of a free atom in the DFT code (1 atoms): 8 s on 8 vCPUs (AMD EPYC).", "PBEsol points that settle a minimum, and its search for lower states, in the DFT code (145 atoms): 40 s on one H100.", "PBEsol points that settle a saddle, and its search for lower states, in the DFT code, 3 runs (145 atoms): 44 to 72 s each on one H100.", "HSE06+D3(BJ) single point of a clean slab, with the search for lower states, in the DFT code (144 atoms): 79 s on one H100.", "HSE06+D3(BJ) states of a free atom in the DFT code (1 atoms): 50 s on 8 vCPUs (AMD EPYC 9755).", "HSE06+D3(BJ) single point of a clean slab, for its band edges, in the DFT code (144 atoms): 15 s on one H100.", "HSE06+D3(BJ) single points, with the search for lower states, in the DFT code, 2 runs (145 atoms): 518 to 525 s each on one H100."]}